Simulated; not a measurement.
{"formula": "Ga2TiO5", "space_group": "Cmcm", "property": "infrared spectrum", "method": {"name": "r²SCAN, from the harmonic vibrations at Γ and the Born charges", "program": "dft", "known_error": "In our tests of r²SCAN on 200 measured infrared and Raman lines of 41 crystals, half of the frequencies were within 1.6% and nine in ten within 7%, soft ones worst, but no intensity was compared with a measurement."}, "notes": ["By symmetry, the optical modes are 8Ag + 5B1g + 3B2g + 8B3g, seen in Raman spectra alone; 7B1u + 7B2u + 4B3u, seen in infrared spectra alone; and 3Au, seen in neither.", "Only a few kinds of bond are examined in naming a mode's motion, so it may also stretch others.", "The lines are at their harmonic, transverse frequencies. Stability away from Γ wasn't calculated. Intensities are areas, averaged over directions and for a mole of the formula as it's written. A relative one has the largest as 100, and is null where symmetry forbids the line. Brackets give the direction of the field that is absorbed. Only the main shares of the kinetic energy are given.", "The remaining notes are on the crystal's structure and ground state.", "In a wide-gap oxide of Ti, V, Nb, Ta, Mo or W, the gap in r²SCAN is typically 0 to 15% below the measured edge of absorption, by our tests."], "structure": {"cell": {"a": 3.618, "b": 9.808, "c": 9.999}, "sites": [["Ga", "8f", 0, 0.1375, 0.0577], ["Ti", "4c", 0, 0.8217, 0.25], ["O", "4c", 0, 0.2507, 0.25], ["O", "8f", 0, 0.0459, 0.6186], ["O", "8f", 0, 0.3076, 0.5751]], "relaxed_in": "r²SCAN", "starting_structure": "a calculated one from the Materials Project"}, "values": {"infrared_active_lines": 18, "strongest_line_cm-1": 521, "its_intensity_km_per_mol": 2508, "total_intensity_km_per_mol": 8722, "highest_polar_longitudinal_frequency_cm-1": 867, "lines": [{"frequency_cm-1": 85, "symmetry": "B1u (∥ c)", "relative_intensity": 14, "raman_active": false, "kinetic_energy": "O 53%, Ga 47%"}, {"frequency_cm-1": 128, "symmetry": "Au", "relative_intensity": null, "raman_active": false, "kinetic_energy": "Ga 78%, O 22%"}, {"frequency_cm-1": 138, "symmetry": "B3g", "relative_intensity": null, "raman_active": true, "kinetic_energy": "Ga 88%"}, {"frequency_cm-1": 139, "symmetry": "Ag", "relative_intensity": null, "raman_active": true, "kinetic_energy": "Ga 38%, Ti 35%, O 27%"}, {"frequency_cm-1": 149, "symmetry": "B1g", "relative_intensity": null, "raman_active": true, "kinetic_energy": "Ti 50%, Ga 26%, O 24%"}, {"frequency_cm-1": 164, "symmetry": "B1u (∥ c)", "relative_intensity": 40, "raman_active": false, "kinetic_energy": "Ga 50%, O 47%"}, {"frequency_cm-1": 172, "symmetry": "B2u (∥ b)", "relative_intensity": 0, "raman_active": false, "kinetic_energy": "Ga 73%, O 22%"}, {"frequency_cm-1": 173, "symmetry": "Ag", "relative_intensity": null, "raman_active": true, "kinetic_energy": "Ga 89%"}, {"frequency_cm-1": 192, "symmetry": "B2g", "relative_intensity": null, "raman_active": true, "kinetic_energy": "Ga 53%, O 47%"}, {"frequency_cm-1": 205, "symmetry": "B1g", "relative_intensity": null, "raman_active": true, "kinetic_energy": "Ga 58%, O 32%"}, {"frequency_cm-1": 208, "symmetry": "B3u (∥ a)", "relative_intensity": 1, "raman_active": false, "kinetic_energy": "Ti 62%, Ga 29%"}, {"frequency_cm-1": 211, "symmetry": "B3g", "relative_intensity": null, "raman_active": true, "kinetic_energy": "O 46%, Ga 29%, Ti 26%"}, {"frequency_cm-1": 216, "symmetry": "B2g", "relative_intensity": null, "raman_active": true, "kinetic_energy": "O 59%, Ga 41%"}, {"frequency_cm-1": 250, "symmetry": "B2u (∥ b)", "relative_intensity": 0, "raman_active": false, "kinetic_energy": "O 82%"}, {"frequency_cm-1": 261, "symmetry": "B1g", "relative_intensity": null, "raman_active": true, "kinetic_energy": "O 61%, Ti 31%"}, {"frequency_cm-1": 262, "symmetry": "Au", "relative_intensity": null, "raman_active": false, "kinetic_energy": "O 89%"}, {"frequency_cm-1": 279, "symmetry": "B1u (∥ c)", "relative_intensity": 9, "raman_active": false, "kinetic_energy": "O 70%, Ga 22%", "motion": "stretches Ga–O"}, {"frequency_cm-1": 291, "symmetry": "B3u (∥ a)", "relative_intensity": 13, "raman_active": false, "kinetic_energy": "O 85%"}, {"frequency_cm-1": 292, "symmetry": "B3g", "relative_intensity": null, "raman_active": true, "kinetic_energy": "Ga 58%, O 34%"}, {"frequency_cm-1": 299, "symmetry": "B2u (∥ b)", "relative_intensity": 13, "raman_active": false, "kinetic_energy": "Ga 47%, O 39%", "motion": "stretches Ga–O"}, {"frequency_cm-1": 302, "symmetry": "Ag", "relative_intensity": null, "raman_active": true, "kinetic_energy": "O 54%, Ga 42%", "motion": "stretches Ga–O"}, {"frequency_cm-1": 360, "symmetry": "B1u (∥ c)", "relative_intensity": 37, "raman_active": false, "kinetic_energy": "O 48%, Ti 42%", "motion": "stretches Ti–O and Ga–O"}, {"frequency_cm-1": 369, "symmetry": "B3g", "relative_intensity": null, "raman_active": true, "kinetic_energy": "O 83%, Ga 17%"}, {"frequency_cm-1": 375, "symmetry": "Ag", "relative_intensity": null, "raman_active": true, "kinetic_energy": "O 91%", "motion": "stretches Ti–O"}, {"frequency_cm-1": 396, "symmetry": "Ag", "relative_intensity": null, "raman_active": true, "kinetic_energy": "O 73%, Ga 19%"}, {"frequency_cm-1": 397, "symmetry": "B1u (∥ c)", "relative_intensity": 4, "raman_active": false, "kinetic_energy": "O 73%", "motion": "stretches Ga–O"}, {"frequency_cm-1": 403, "symmetry": "B3g", "relative_intensity": null, "raman_active": true, "kinetic_energy": "O 64%, Ti 32%"}, {"frequency_cm-1": 437, "symmetry": "B2u (∥ b)", "relative_intensity": 58, "raman_active": false, "kinetic_energy": "O 55%, Ti 38%", "motion": "stretches Ti–O"}, {"frequency_cm-1": 446, "symmetry": "B3g", "relative_intensity": null, "raman_active": true, "kinetic_energy": "O 96%"}, {"frequency_cm-1": 453, "symmetry": "B2u (∥ b)", "relative_intensity": 1, "raman_active": false, "kinetic_energy": "O 88%"}, {"frequency_cm-1": 467, "symmetry": "Ag", "relative_intensity": null, "raman_active": true, "kinetic_energy": "O 60%, Ti 30%"}, {"frequency_cm-1": 499, "symmetry": "B1u (∥ c)", "relative_intensity": 1, "raman_active": false, "kinetic_energy": "O 88%"}, {"frequency_cm-1": 520, "symmetry": "B3g", "relative_intensity": null, "raman_active": true, "kinetic_energy": "O 86%", "motion": "stretches Ga–O"}, {"frequency_cm-1": 521, "symmetry": "B3u (∥ a)", "relative_intensity": 100, "raman_active": false, "kinetic_energy": "O 84%", "motion": "stretches Ti–O"}, {"frequency_cm-1": 540, "symmetry": "B1g", "relative_intensity": null, "raman_active": true, "kinetic_energy": "O 89%", "motion": "stretches Ti–O"}, {"frequency_cm-1": 550, "symmetry": "Ag", "relative_intensity": null, "raman_active": true, "kinetic_energy": "O 98%", "motion": "stretches Ga–O"}, {"frequency_cm-1": 583, "symmetry": "B2u (∥ b)", "relative_intensity": 0, "raman_active": false, "kinetic_energy": "O 90%", "motion": "stretches Ga–O"}, {"frequency_cm-1": 649, "symmetry": "Au", "relative_intensity": null, "raman_active": false, "kinetic_energy": "O 89%", "motion": "stretches Ga–O"}, {"frequency_cm-1": 665, "symmetry": "B1u (∥ c)", "relative_intensity": 24, "raman_active": false, "kinetic_energy": "O 91%", "motion": "stretches Ga–O and Ti–O"}, {"frequency_cm-1": 683, "symmetry": "B3u (∥ a)", "relative_intensity": 3, "raman_active": false, "kinetic_energy": "O 93%", "motion": "stretches Ga–O"}, {"frequency_cm-1": 733, "symmetry": "B2g", "relative_intensity": null, "raman_active": true, "kinetic_energy": "O 94%", "motion": "stretches Ga–O"}, {"frequency_cm-1": 748, "symmetry": "B1g", "relative_intensity": null, "raman_active": true, "kinetic_energy": "O 95%", "motion": "stretches Ga–O"}, {"frequency_cm-1": 762, "symmetry": "B2u (∥ b)", "relative_intensity": 29, "raman_active": false, "kinetic_energy": "O 93%", "motion": "stretches Ti–O and Ga–O"}, {"frequency_cm-1": 828, "symmetry": "Ag", "relative_intensity": null, "raman_active": true, "kinetic_energy": "O 95%", "motion": "stretches Ti–O and Ga–O"}, {"frequency_cm-1": 841, "symmetry": "B3g", "relative_intensity": null, "raman_active": true, "kinetic_energy": "O 85%", "motion": "stretches Ti–O and Ga–O"}]}, "ground_state": {"method": "r²SCAN", "program": "dft", "energy_above_hull_meV_per_atom": 43, "magnetic_order": "none"}, "notes_on_the_results": {"notes": ["The Born charges, as means over directions and each element's atoms, are 3.40 for Ga, 5.09 for Ti and −2.38 for O. A line's dipole needn't follow from the mean Born charges, since their principal values run from −4.37 to −1.08 for O."]}, "run_times": {"this_property": ["r²SCAN DFPT Γ-point phonons, permittivity and Born charges with their ground state (16 atoms, 80 k-points, further k-points of its own for the field's response): 30 s on 16 vCPUs (AMD EPYC)."]}}